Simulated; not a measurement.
{"formula": "Ca2TiIrO6", "space_group": "P2_1/c", "property": "dielectric response", "method": {"name": "PBEsol+U (U = 2.5 eV on Ir) perturbation theory, at 0 K, in its magnetic order", "program": "dft", "known_error": "In our tests of PBEsol on magnetic insulators, nearly all with a U, the electronic permittivity was typically 17% above the measured one (17 crystals, whose mean errors ran from 5 to 40%), and the static one typically 15% off, mostly too high, and at worst by about 43% (19, many measured at room temperature), but no tested crystal had a moment on a 4d or 5d metal."}, "notes": ["HSE06, or a U, can also open a gap in a crystal that is really a metal, and an insulator's response then doesn't apply to it.", "The remaining notes are on the crystal's structure and ground state.", "Without a U, r²SCAN can turn an insulating oxide or halide with moments into a metal.", "The magnetic orders were compared without spin–orbit coupling, which is strong on Ir, and can change which is lowest.", "r²SCAN can give a metal moments that are too large, or that the real one lacks, and can choose the wrong order."], "caution": "Some of these results are doubtful; see the notes after them.", "structure": {"cell": {"a": 5.37, "b": 5.498, "c": 9.342, "beta": 124.99}, "sites": [["Ca", "4e", 0.2616, 0.0495, 0.7503], ["Ti", "2a", 0, 0, 0], ["Ir", "2d", 0.5, 0, 0.5], ["O", "4e", 0.1644, 0.0215, 0.2472], ["O", "4e", 0.2456, 0.7104, 0.0442], ["O", "4e", 0.3359, 0.2038, 0.0424]], "relaxed_in": "r²SCAN", "starting_structure": "a calculated one from the Materials Project"}, "values": {"static_permittivity": null, "electronic_permittivity": null, "ionic_permittivity": null, "refractive_index": null, "principal_refractive_indices": null, "birefringence": null, "reflectance_below_the_gap": null, "electronic_polarisability_Å3_per_formula_unit": null, "static_permittivity_tensor": null, "electronic_permittivity_tensor": null, "born_charges_e": null, "infrared_active_frequencies_cm-1": null, "permittivity_that_each_adds": null, "other_optical_frequencies_cm-1": null, "highest_polar_longitudinal_frequency_cm-1": null}, "ground_state": {"method": "r²SCAN", "program": "dft", "energy_above_hull_meV_per_atom": 23, "magnetic_order": "ferromagnetic"}, "notes_on_the_results": {"notes": ["In r²SCAN the gap is under 0.3 eV, so the crystal was relaxed again in PBEsol+U, with a U of 2.5 eV on Ir. These results are for that crystal, and the structure that is given is the one from which it began. The new cell is 1.1% smaller, and its gap on the k-mesh is 0.19 eV.", "The numbers that follow are only as calculated, and are too unsure to count as results. In PBEsol+U the least direct gap is only 0.27 eV, under our limit of 0.3 eV, below which the response to a field may not be converged.", "The k-mesh may be coarse for the vibrations. It wasn't refined further, since a small error in their forces would change the static permittivity by under 4%.", "Electronic permittivity ε∞, with the ions held: 15.20 along b, and from 12.33 to 18.91 in the plane of a and c, with a mean of 15.48. Well below the gap and above the vibrations, the mean gives a refractive index of 3.934, and the birefringence is 0.838. The least direct gap is only 0.27 eV in PBEsol+U, whose gaps are usually too narrow, so the electronic permittivity and the figures that grow with it may be too large. In our tests r²SCAN's ε∞ was 7% above measurement in GaAs, but 29% in Cu₂O, whose band edge has d states.", "Born charges in e, as means over directions: Ca +2.51 (principal values +2.31, +2.48 and +2.75), Ti +7.51 (principal values +6.74, +7.80 and +7.99), Ir +3.91 (principal values +1.62, +4.22 and +5.90), O1 −2.79 (principal values −5.15, −1.65 and −1.58), O2 −2.55 (principal values −4.51, −1.76 and −1.36), O3 −2.89 (principal values −5.37, −1.88 and −1.40).", "Static permittivity, with the ions free and the cell held: 38.5 along b, and from 33.0 to 41.4 in the plane of a and c, with a mean of 37.6. Of the 22.2 that the ions add to the mean permittivity, 3.05 comes from the vibration at 275 cm⁻¹ (kinetic energy 56% Ti, 27% O and 15% Ca) and 1.99 from that at 289 cm⁻¹ (55% O, 30% Ti and 15% Ca). The lowest vibration that adds 0.1 or more is at 120 cm⁻¹ (73% Ir and 18% O), and adds 0.49. The polar vibrations' mean frequency, weighted by what each adds and taken over inverse squares, is 249 cm⁻¹.", "Optical vibrations at Γ, without the longitudinal shift, run from 100 to 775 cm⁻¹, and number 57. The lowest optical vibration's kinetic energy is 51% Ir, 21% Ca and 21% O, and the highest one's 100% O. With the field that a long polar wave brings, the polar vibrations reach 651 cm⁻¹ at most, so the highest frequency is still the 775 of one that isn't polar.", "The crystal has no gap in r²SCAN, and a separate run found one of 1.03 eV in HSE06. That gap is without spin–orbit coupling, which could narrow or close it.", "The remaining notes are on the crystal's structure and ground state.", "Spin–orbit coupling takes the ground state's largest spin moment from 0.44 to 0.19 μB."]}, "run_times": {"this_property": ["r²SCAN+U single point (20 atoms, 36 k-points, spin-polarised): 18 s on 4 vCPUs (AMD EPYC).", "r²SCAN+U single point (20 atoms, 392 k-points, spin-polarised): 47 s on 16 vCPUs (AMD EPYC).", "r²SCAN+U relaxation (20 atoms, 200 k-points, spin-polarised, 10 steps): 62 s on 16 vCPUs (AMD EPYC).", "PBEsol+U single point, 11 runs (20 atoms, spin-polarised): from 9 s to 21 s (both of those: 24 k-points, light settings) on 4 vCPUs, summing to 2.8 min.", "PBEsol+U single point, 2 runs (20 atoms, spin-polarised): 14 s (192 k-points) and 16 s (200 k-points) on 16 vCPUs (AMD EPYC).", "PBEsol+U search for the lowest filling of the orbitals, 2 runs (20 atoms, 12 k-points, spin-polarised, light settings): 13 s to 2.0 min each on 4 vCPUs (Intel Xeon).", "PBEsol+U relaxation (20 atoms, 200 k-points, spin-polarised, 7 steps): 42 s on 16 vCPUs (AMD EPYC).", "PBEsol+U single point with band energies, 3 runs (20 atoms, 200 k-points, spin-polarised): from 16 s (bands at 15 k-points) to 27 s (bands at 183 k-points) on 16 vCPUs (AMD EPYC), summing to 66 s.", "PBEsol+U DFPT Γ-point phonons, permittivity and Born charges with their ground state (20 atoms, 200 k-points, 384-point k-mesh for the density and further k-points of its own for the field's response, spin-polarised): 3.7 min on 32 vCPUs (AMD EPYC).", "Together these used 3.4 vCPU-hours."]}}